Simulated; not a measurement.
{"material": "amorphous SiO₂/largely crystalline HfO₂ with an oxide layer of 50% Y and 50% Zr", "family": "dipole layers between amorphous silica and largely crystalline hafnia", "design": {"dopant": "Y", "codopant": "Zr", "share": 50}, "added_cations_1e14_per_cm2": {"Y": 3.63, "Zr": 3.63}, "method": "Learned potentials made this structure. NEP89 quenched the two films, and PET-MAD relaxed them, and then, with every mass set to 25 u, melted the middle of the stack at 5000 K, held it at 3200 K for 4.5 ps, cooled it to 1400 K in 9 ps and then to 100 K, and relaxed it. r²SCAN at 500 eV (PAW, Γ point, dipole correction) then relaxed it for up to 12 steps, towards 0.12 eV/Å. Atoms tagged 0 stayed where the potentials put them, and those tagged 2 moved as one body. The undoped stacks' and crystalline oxides' values were calculated beforehand in the DFT code, with the same PAW files. A threshold shift is the vacuum step of a blank, which is the same stack with a layer of HfO₂, less this stack's.", "check_against_measurements": "This method missed its check: for six elements, differences between mean shifts were 0.32 V off, where 0.25 was allowed and predicting no change gives 0.44. That supports a large change's direction, and not its size. The other quantities are unchecked. Measured with Y alone, in other stacks: −0.14 V for 0.1 nm of its oxide, and −0.22 V for 0.7 nm (Zheng et al., IEEE Transactions on Electron Devices, 2022). No measured shift was compared for Zr.", "limits": "There is no silicon channel, gate metal or fixed charge, and the layer was put at the interface by hand. The potentials have no explicit long-range electrostatics. PET-MAD's energies favour large dipoles more than r²SCAN's do, so it probably exaggerates differences between layers. The slab's free faces can set its gap. The melt's height is fixed by an assumed volume for each oxide, which the added thickness mostly repeats.", "note": "This is one small glass. Its step scatters from glass to glass by 0.6 to 1.2 V, depending on the layer, so only the mean of many is a prediction. A state's shares are as the DFT code divides it among the atoms, and another division would give other shares.", "zero_of_the_shifts": "The blank only adds HfO₂ to HfO₂, which should shift nothing, yet its vacuum step lies 0.26 ± 0.05 V from that of the stack with no layer, for an unknown cause. So the zero of these shifts is unsure by about that much, and those from the blank were mostly more negative than the measured ones.", "threshold_shift_of_all_cells_V": {"mean": -0.286, "standard_error": 0.068, "cells": 128, "mean_from_the_stack_with_no_layer": -0.021}, "r2SCAN": {"vacuum_step_hafnia_less_silica_eV": -1.465, "slab_gap_eV": 4.163, "highest_filled_state_shares": {"O": 0.95, "Si": 0.0, "Hf": 0.05, "Y": 0.0, "Zr": 0.0}, "lowest_empty_state_shares": {"O": 0.39, "Si": 0.0, "Hf": 0.6, "Y": 0.0, "Zr": 0.01}, "threshold_shift_V": -0.216, "largest_force_left_eV_per_angstrom": 0.066, "dopants": {"Y": {"effective_coordination_number": 5.0, "oxygen_bond_angstrom": 2.268, "share_of_its_oxygens_on_Si": 0.41, "share_of_its_oxygens_on_Hf": 0.5}, "Zr": {"effective_coordination_number": 4.9, "oxygen_bond_angstrom": 2.043, "share_of_its_oxygens_on_Si": 0.33, "share_of_its_oxygens_on_Hf": 0.61}}, "Si_O_Si_bridges": 42, "oxygens_on_one_Si": 12, "O_O_bonds": 0}, "structure_from_the_learned_potentials": {"cell_angstrom": [10.5, 10.5, 29.0], "elements": "O O Si O O Si O Si Si O O O Si O O O O O O O O O O Si O O O O O Si Si O Si Si O O O O Si O O O O Si Si O Si Si Si O O Si Si O Si O O O Si O O O Si O Si O O Si O O O Si O O Hf O O O Hf O Hf O O O O O O Hf O O Hf O O O O O Hf O Hf O Hf O Hf O Hf Hf O Hf Hf Hf O Hf O O Hf O O Hf O Hf O Hf O O O O O O O O Hf Hf O Hf O O O O Hf O Hf O O O O Y O O Zr O O O O O O O Y Zr O Y Y Zr O O O Zr", "tags": "1011100100000111101111000110011001011110001000101000001011010010000110101212212112111221121111211222112222122221212121221122122111121112222112121111111111111111111111", "positions_angstrom": [[6.813, 6.643, 10.97], [4.267, 9.809, 8.691], [2.38, 1.263, 11.752], [10.053, 2.862, 13.619], [0.785, 1.705, 11.662], [1.011, 0.326, 6.644], [6.202, 9.382, 6.771], [7.179, 10.455, 12.074], [4.406, 6.244, 7.112], [1.91, 1.123, 5.542], [3.037, 5.492, 7.503], [6.726, 3.792, 5.083], [10.164, 8.204, 6.531], [1.097, 6.395, 9.887], [8.451, 10.311, 13.165], [2.453, 10.28, 12.51], [8.986, 3.274, 11.292], [7.624, 4.59, 7.501], [2.166, 9.023, 10.218], [7.527, 7.395, 13.346], [3.252, 2.253, 12.646], [2.837, 1.004, 10.195], [8.337, 10.475, 7.761], [10.288, 6.881, 9.072], [7.386, 8.302, 8.81], [1.938, 3.99, 9.276], [7.611, 9.21, 11.12], [5.408, 3.419, 7.365], [9.9, 5.67, 8.066], [2.059, 8.808, 11.836], [6.743, 6.253, 12.577], [10.489, 1.35, 7.349], [3.357, 1.663, 6.069], [1.731, 5.04, 10.497], [8.288, 2.269, 6.429], [0.8, 4.35, 11.645], [3.118, 5.464, 11.231], [2.867, 5.725, 13.864], [7.71, 7.832, 10.304], [9.252, 4.658, 5.579], [2.946, 2.609, 7.35], [0.332, 9.541, 5.918], [5.142, 5.986, 12.857], [2.288, 4.052, 7.678], [7.985, 3.82, 6.111], [8.599, 2.178, 9.065], [7.803, 2.632, 10.374], [4.647, 9.438, 7.15], [2.773, 10.178, 9.248], [0.233, 6.815, 5.896], [1.908, 10.267, 7.868], [6.268, 4.406, 8.354], [8.918, 1.454, 7.668], [4.84, 5.424, 5.747], [9.865, 6.682, 16.3], [10.433, 8.205, 8.145], [3.335, 7.895, 12.331], [6.653, 3.701, 9.803], [7.622, 9.087, 7.424], [9.206, 7.195, 10.239], [4.16, 0.255, 6.297], [5.475, 5.844, 8.321], [10.426, 3.036, 12.013], [4.175, 7.852, 6.903], [10.364, 5.351, 6.534], [8.543, 8.26, 6.372], [1.026, 4.237, 6.677], [3.588, 6.317, 12.533], [4.171, 4.814, 16.188], [4.233, 2.712, 5.153], [7.24, 1.362, 11.199], [5.255, 3.833, 5.768], [5.87, 9.103, 15.437], [6.558, 0.899, 23.857], [6.626, 2.877, 19.838], [6.561, 4.398, 23.867], [1.307, 0.897, 23.857], [5.573, 0.945, 20.229], [2.602, 9.639, 23.488], [7.237, 7.897, 18.576], [6.452, 6.319, 19.653], [9.328, 2.647, 22.098], [2.69, 4.405, 19.916], [9.898, 5.925, 17.732], [7.764, 2.22, 14.626], [9.0, 7.899, 23.909], [6.606, 6.145, 21.905], [4.012, 4.517, 18.278], [5.212, 6.044, 18.237], [6.603, 9.649, 21.9], [1.473, 6.242, 19.74], [0.18, 0.95, 20.148], [4.914, 1.826, 15.32], [2.892, 9.931, 17.988], [6.607, 2.655, 21.903], [1.978, 3.645, 15.278], [9.286, 4.134, 18.371], [1.355, 6.143, 21.905], [2.605, 2.643, 23.491], [6.559, 7.9, 23.858], [6.605, 9.561, 19.771], [0.088, 4.403, 20.153], [7.854, 9.645, 23.484], [4.075, 9.641, 22.098], [10.441, 0.897, 22.384], [7.855, 2.645, 23.488], [5.843, 10.27, 17.991], [7.855, 6.146, 23.49], [2.604, 6.141, 23.493], [10.44, 7.896, 22.384], [3.748, 7.893, 23.915], [4.12, 0.869, 18.607], [3.753, 4.391, 23.917], [7.774, 4.659, 19.56], [5.189, 7.893, 22.387], [8.38, 10.185, 19.385], [4.077, 6.143, 22.104], [9.632, 0.762, 18.36], [1.307, 7.893, 23.86], [10.444, 4.396, 22.388], [0.234, 7.856, 20.244], [1.629, 9.46, 19.74], [9.0, 0.893, 23.908], [9.326, 9.647, 22.092], [5.347, 4.406, 20.244], [3.748, 0.888, 23.911], [1.357, 2.653, 21.904], [2.781, 0.888, 20.104], [8.154, 2.28, 18.602], [2.684, 7.792, 19.747], [1.576, 9.354, 16.279], [5.194, 4.395, 22.391], [2.394, 0.559, 15.547], [1.609, 2.679, 19.855], [8.226, 3.977, 16.537], [4.08, 2.646, 22.104], [1.353, 9.644, 21.901], [9.003, 4.394, 23.911], [5.189, 0.893, 22.385], [5.479, 7.945, 20.37], [7.18, 8.964, 16.761], [1.31, 4.396, 23.866], [0.855, 7.332, 16.117], [9.328, 6.146, 22.101], [9.713, 5.774, 14.944], [3.931, 3.534, 14.273], [8.744, 7.832, 16.067], [2.911, 2.494, 18.057], [2.765, 6.285, 15.856], [5.392, 2.722, 18.228], [7.358, 4.831, 13.145], [0.417, 9.707, 17.994], [2.325, 5.729, 17.824], [8.175, 0.213, 16.467], [10.282, 1.513, 16.31], [0.68, 8.229, 12.352], [4.407, 10.277, 14.385], [1.652, 2.208, 16.432], [5.761, 10.375, 12.759], [6.747, 2.008, 16.516], [9.467, 8.206, 13.635], [9.321, 0.888, 14.66], [3.148, 8.234, 15.604], [0.348, 2.734, 18.233], [0.035, 9.72, 14.909], [8.585, 4.109, 14.511]]}, "structure_after_r2SCAN": {"cell_angstrom": [10.5, 10.5, 29.0], "elements": "O O Si O O Si O Si Si O O O Si O O O O O O O O O O Si O O O O O Si Si O Si Si O O O O Si O O O O Si Si O Si Si Si O O Si Si O Si O O O Si O O O Si O Si O O Si O O O Si O O Hf O O O Hf O Hf O O O O O O Hf O O Hf O O O O O Hf O Hf O Hf O Hf O Hf Hf O Hf Hf Hf O Hf O O Hf O O Hf O Hf O Hf O O O O O O O O Hf Hf O Hf O O O O Hf O Hf O O O O Y O O Zr O O O O O O O Y Zr O Y Y Zr O O O Zr", "tags": "1011100100000111101111000110011001011110001000101000001011010010000110101212212112111221121111211222112222122221212121221122122111121112222112121111111111111111111111", "positions_angstrom": [[6.748, 6.834, 10.961], [4.267, 9.809, 8.691], [2.375, 1.441, 11.642], [10.038, 3.086, 13.512], [0.78, 1.874, 11.546], [1.011, 0.326, 6.644], [6.202, 9.382, 6.771], [7.09, 10.557, 11.984], [4.406, 6.244, 7.112], [1.91, 1.123, 5.542], [3.037, 5.492, 7.503], [6.726, 3.792, 5.083], [10.164, 8.204, 6.531], [1.146, 6.473, 9.835], [8.238, 10.526, 13.184], [2.436, 10.48, 12.447], [9.004, 3.424, 11.192], [7.624, 4.59, 7.501], [2.054, 9.185, 10.186], [7.443, 7.647, 13.338], [3.239, 2.441, 12.529], [2.869, 1.122, 10.111], [8.337, 10.475, 7.761], [10.288, 6.881, 9.072], [7.386, 8.302, 8.81], [1.959, 4.021, 9.282], [7.752, 9.334, 11.097], [5.408, 3.419, 7.365], [9.9, 5.67, 8.066], [2.048, 8.997, 11.796], [6.695, 6.489, 12.565], [10.489, 1.35, 7.349], [3.357, 1.663, 6.069], [1.788, 5.133, 10.452], [8.288, 2.269, 6.429], [0.832, 4.515, 11.614], [3.184, 5.579, 11.156], [2.735, 6.127, 13.686], [7.749, 7.926, 10.306], [9.252, 4.658, 5.579], [2.946, 2.609, 7.35], [0.332, 9.541, 5.918], [5.098, 6.16, 12.852], [2.288, 4.052, 7.678], [7.985, 3.82, 6.111], [8.599, 2.178, 9.065], [7.814, 2.716, 10.342], [4.647, 9.438, 7.15], [2.784, 10.256, 9.225], [0.233, 6.815, 5.896], [1.908, 10.267, 7.868], [6.268, 4.406, 8.354], [8.918, 1.454, 7.668], [4.84, 5.424, 5.747], [9.799, 7.177, 16.177], [10.433, 8.205, 8.145], [3.4, 8.123, 12.105], [6.646, 3.754, 9.803], [7.622, 9.087, 7.424], [9.211, 7.2, 10.251], [4.16, 0.255, 6.297], [5.475, 5.844, 8.321], [10.437, 3.207, 11.918], [4.175, 7.852, 6.903], [10.364, 5.351, 6.534], [8.543, 8.26, 6.372], [1.026, 4.237, 6.677], [3.589, 6.564, 12.391], [3.996, 5.264, 15.959], [4.233, 2.712, 5.153], [7.232, 1.478, 11.175], [5.255, 3.833, 5.768], [5.765, 9.564, 15.234], [6.275, 1.512, 23.582], [6.378, 3.485, 19.574], [6.278, 5.011, 23.591], [1.024, 1.509, 23.582], [5.323, 1.536, 19.958], [2.319, 10.252, 23.213], [7.004, 8.432, 18.351], [6.146, 6.914, 19.388], [9.045, 3.259, 21.822], [2.399, 4.992, 19.651], [9.855, 6.48, 17.645], [7.67, 2.668, 14.47], [8.716, 8.511, 23.634], [6.323, 6.758, 21.63], [3.785, 5.066, 18.048], [4.927, 6.647, 17.952], [6.32, 10.261, 21.624], [1.144, 6.798, 19.413], [-0.073, 1.551, 19.908], [4.806, 2.255, 15.11], [2.766, 10.428, 17.769], [6.324, 3.268, 21.628], [1.802, 4.094, 14.992], [9.067, 4.683, 18.203], [1.072, 6.755, 21.63], [2.322, 3.255, 23.216], [6.276, 8.512, 23.583], [6.373, 10.159, 19.507], [-0.197, 4.978, 19.93], [7.571, 10.258, 23.208], [3.792, 10.254, 21.822], [10.158, 1.509, 22.108], [7.572, 3.257, 23.212], [5.683, 10.887, 17.709], [7.572, 6.758, 23.215], [2.32, 6.753, 23.217], [10.157, 8.508, 22.109], [3.465, 8.505, 23.64], [3.913, 1.435, 18.331], [3.47, 5.004, 23.642], [7.485, 5.259, 19.276], [4.906, 8.506, 22.112], [8.171, 10.676, 19.097], [3.794, 6.756, 21.829], [9.423, 1.304, 18.12], [1.023, 8.505, 23.585], [10.16, 5.009, 22.112], [-0.028, 8.466, 19.969], [1.416, 10.006, 19.5], [8.716, 1.506, 23.633], [9.043, 10.259, 21.816], [5.054, 4.996, 19.962], [3.464, 1.5, 23.635], [1.074, 3.265, 21.629], [2.554, 1.461, 19.83], [7.958, 2.828, 18.451], [2.403, 8.307, 19.435], [1.487, 9.881, 16.071], [4.911, 5.008, 22.116], [2.252, 1.106, 15.368], [1.39, 3.232, 19.604], [8.11, 4.486, 16.36], [3.796, 3.258, 21.828], [1.07, 10.256, 21.626], [8.719, 5.006, 23.636], [4.905, 1.506, 22.11], [5.201, 8.568, 20.085], [7.064, 9.45, 16.556], [1.027, 5.008, 23.59], [0.757, 7.87, 15.936], [9.044, 6.758, 21.826], [9.678, 6.21, 14.862], [3.786, 3.926, 14.085], [8.657, 8.301, 15.928], [2.708, 3.06, 17.812], [2.672, 6.811, 15.623], [5.201, 3.3, 17.95], [7.389, 5.086, 13.018], [0.274, 10.304, 17.755], [2.134, 6.251, 17.527], [8.05, 0.689, 16.299], [10.065, 2.042, 16.115], [0.71, 8.405, 12.386], [4.291, 10.706, 14.168], [1.431, 2.736, 16.205], [5.604, 10.443, 12.489], [6.581, 2.459, 16.321], [9.4, 8.528, 13.54], [9.17, 1.265, 14.491], [3.034, 8.781, 15.314], [0.143, 3.321, 17.99], [-0.047, 10.184, 14.699], [8.627, 4.479, 14.398]]}, "run_times": ["melt and quench of 2 cells with the learned potential PET-MAD, 64 runs (166 atoms): 2,063 to 6,118 s each on 4 vCPUs (AMD EPYC, Intel Xeon).", "r²SCAN relaxation, 128 runs (166 atoms): 125 to 1,102 s each on 16 vCPUs (AMD EPYC, Intel Xeon).", "HSE06 single point, 4 runs (166 atoms): 423 to 1,475 s each on 16 vCPUs (AMD EPYC, Intel Xeon)."]}